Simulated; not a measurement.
{"formula": "PdPt6B3", "space_group": "P1", "property": "electric field gradients and quadrupole couplings", "method": {"name": "r²SCAN", "program": "our DFT code", "known_error": "These runs use's own PAW data, which differ from the ground state's."}, "notes": ["The gradients are for atoms at rest. Vzz is the tensor's principal value of largest size. A coupling is the size of eQVzz/h, for the isotope's tabulated quadrupole moment Q (Stone, IAEA, INDC(NDS)-0833, 2021). A site's number counts its element's sites in the structure's order.", "Spin–orbit coupling is left out, which can move the gradients at and beside Pt. In our tests it moved some heavy elements' by next to nothing, and Bi's in Bi₂Se₃ by over half."], "caution": "Some of these results are doubtful; see the notes after them.", "values": {"sites": {"Pd": {"Vzz_1e21_V_per_m2": 8.15, "asymmetry": 0.23, "isotope": "105Pd", "quadrupole_coupling_size_MHz": 130, "highest_NQR_line_MHz": 38.6}, "Pt1": {"Vzz_1e21_V_per_m2": 10.3, "asymmetry": 0.92, "Vzz_axis": "at 25° to its shortest bond (to B)"}, "Pt2": {"Vzz_1e21_V_per_m2": -14.1, "asymmetry": 0.2, "Vzz_axis": "at 87° to its shortest bond (to B)"}, "Pt3": {"Vzz_1e21_V_per_m2": -9.1, "asymmetry": 0.83, "Vzz_axis": "at 81° to its shortest bond (to B)"}, "Pt4": {"Vzz_1e21_V_per_m2": -8.33, "asymmetry": 0.87, "Vzz_axis": "at 88° to its shortest bond (to B)"}, "Pt5": {"Vzz_1e21_V_per_m2": -15.7, "asymmetry": 0.18, "Vzz_axis": "at 77° to its shortest bond (to B)"}, "Pt6": {"Vzz_1e21_V_per_m2": 6.15, "asymmetry": 0.57, "Vzz_axis": "at 60° to its shortest bond (to B)"}, "B1": {"Vzz_1e21_V_per_m2": 0.57, "asymmetry": 0.98, "isotope": "11B", "quadrupole_coupling_size_MHz": 0.555, "highest_NQR_line_MHz": 0.319}, "B2": {"Vzz_1e21_V_per_m2": 0.45, "asymmetry": 0.76, "isotope": "11B", "quadrupole_coupling_size_MHz": 0.438, "highest_NQR_line_MHz": 0.239}, "B3": {"Vzz_1e21_V_per_m2": 0.43, "asymmetry": 0.85, "isotope": "11B", "quadrupole_coupling_size_MHz": 0.426, "highest_NQR_line_MHz": 0.238}}}, "structure": {"cell": {"a": 5.497, "b": 5.531, "c": 5.692, "alpha": 66.34, "beta": 86.89, "gamma": 60.75}, "sites": [["Pd", "1a", 0, 0, 0], ["Pt", "1a", 0.024, 0.4153, 0.2048], ["Pt", "1a", 0.3149, 0.8055, 0.6121], ["Pt", "1a", 0.5091, 0.9255, 0.1542], ["Pt", "1a", 0.5218, 0.426, 0.1308], ["Pt", "1a", 0.5647, 0.1758, 0.6311], ["Pt", "1a", 0.9276, 0.5751, 0.6302], ["B", "1a", 0.3083, 0.3874, 0.8684], ["B", "1a", 0.6541, 0.724, 0.8835], ["B", "1a", 0.9392, 0.1989, 0.5875]], "relaxed_in": "r²SCAN", "starting_structure": "a calculated one from the Alexandria database"}, "ground_state": {"method": "r²SCAN", "program": "our DFT code", "energy_above_hull_meV_per_atom": 67, "magnetic_order": "none"}, "notes_on_the_results": {"notes": ["By Löwdin's projections in our DFT code, Pt1's d orbitals hold 8.90 electrons, and dxy + dx²−y² − (dxz + dyz)/2 − dz² is +0.17, with z along the axis of Vzz; Pt2's d orbitals hold 8.85 electrons, and dxy + dx²−y² − (dxz + dyz)/2 − dz² is 0.00, with z along the axis of Vzz; Pt5's d orbitals hold 8.82 electrons, and dxy + dx²−y² − (dxz + dyz)/2 − dz² is +0.01, with z along the axis of Vzz. These counts move charge from anions to cations, so they compare only between sites with like neighbours, and to about 0.03 electron. A positive imbalance makes Vzz more positive, but uneven p orbitals, which aren't counted, often outweigh it.", "The gradient at Pd, Pt1, Pt2, Pt3, Pt4, Pt5 and Pt6 is what is left of large parts that cancel. In our repeats of gradients over 0.3 × 10²¹ V/m² that passed our other checks, our DFT code's and VASP's sizes differed by over a quarter at 3 of 36 sites of Pd.", "At Pd, B1, B2 and B3, a coarser mesh of k-points may change the gradient by up to a quarter, or by 0.04 × 10²¹ V/m² where it is small.", "We haven't compared a gradient at Pt1, Pt2, Pt3, Pt4, Pt5 and Pt6 with measurement, so the known error doesn't cover it.", "Where the asymmetry is near 1, Vzz's sign and axis say little."]}, "run_times": {"this_property": ["Our DFT code, r²SCAN single point with electric field gradients (10 atoms, 3,150 k-points): 3.8 min on 16 vCPUs (Intel Xeon).", "Our DFT code, r²SCAN single point with electric field gradients on a coarser k-mesh as a check (10 atoms, 1,584 k-points): 92 s on 16 vCPUs (Intel Xeon).", "Our DFT code, r²SCAN single point (10 atoms, 648 k-points): 41 s on 16 vCPUs (AMD EPYC).", "Together these used 96 vCPU-minutes."]}}